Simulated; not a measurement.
{"formula": "Ba6SnNb4O18", "space_group": "R-3m", "property": "spin–orbit splittings at the band edges", "method": {"name": "r²SCAN with spin–orbit coupling", "program": "dft", "known_error": "In our tests on 11 semiconductors with no atom heavier than tellurium, r²SCAN's split-off energies were typically 5% under the measured ones (in Carrier and Wei, arXiv:cond-mat/0403409), while its gaps are usually too narrow, and its spin splittings have had only one test against measurement (Sakano et al., arXiv:1205.3005)."}, "notes": ["The bands, and so the gap, were made self-consistent with spin–orbit coupling, with no atom moved.", "The crystal has an inversion, which with time reversal keeps every level twofold, so no band's spins are split.", "The remaining notes are on the crystal's structure and ground state.", "In a wide-gap oxide of Ti, V, Nb, Ta, Mo or W, the gap in r²SCAN is typically 0 to 15% below the measured edge of absorption, by our tests."], "values": {"r²SCAN_gap_without_the_coupling_eV": 3.77, "r²SCAN_gap_with_the_coupling_eV": 3.75, "valence_top_at": "Γ", "conduction_bottom_at": "Γ", "valence_spin_splitting_meV": 0, "valence_spin_splitting_coefficient_α_eV_Å": 0, "conduction_spin_splitting_meV": 0, "conduction_spin_splitting_coefficient_α_eV_Å": 0}, "structure": {"cell": {"a": 5.816, "c": 42.607}, "sites": [["Ba", "6c", 0, 0, 0.086], ["Ba", "6c", 0, 0, 0.1864], ["Ba", "6c", 0, 0, 0.3614], ["Sn", "3a", 0, 0, 0], ["Nb", "6c", 0, 0, 0.2762], ["Nb", "6c", 0, 0, 0.4492], ["O", "18h", 0.1635, 0.8365, 0.6944], ["O", "18h", 0.1636, 0.8364, 0.2521], ["O", "18h", 0.1634, 0.8366, 0.5313]], "relaxed_in": "r²SCAN", "starting_structure": "a calculated one from the Materials Cloud three-dimensional crystals database, as copied in the data set Massive Atomic Diversity"}, "ground_state": {"method": "r²SCAN", "program": "dft", "energy_above_hull_meV_per_atom": 0, "magnetic_order": "none"}, "notes_on_the_results": {"notes": ["Without the coupling, neither edge is a threefold level that lies clear of the other bands, so no split-off energy is given."]}, "run_times": {"this_property": ["r²SCAN+SOC single point with band energies (29 atoms, 32 k-points, with a search for the band edges over many further k-points): 25 s on 16 vCPUs (AMD EPYC)."]}}